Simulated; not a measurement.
{"formula": "ScAu2Zn2", "space_group": "P2_1/m", "property": "orbital make-up of the electronic states", "method": {"name": "r²SCAN, with Löwdin's projections of the states", "program": "our DFT code", "known_error": "In our tests on 61 crystals, our DFT code and VASP agreed within 0.05 eV on a centre and 1 point on a share nine times in ten, but another choice of orbitals often changes a share by 10 to 60% of itself, and typically moves a centre by 0.1 eV, or by 0.3 for an early metal's d and 0.7 for a metal's p."}, "notes": ["Our DFT code projects the states on free atoms' orbitals, made orthogonal by Löwdin's method, and our own script averages over energy, so counts and shares are approximate.", "A shell's centre is the mean energy of the middle 80% of its filled states, over all its element's atoms, and its marks are the means around their 10% and 90% points. Its count includes its share of the bonds, so a formally empty shell has one too.", "In our tests against measurement (in arXiv:1505.05245 and arXiv:2007.11150), r²SCAN put the d states of Zn and Cd 1.6 to 3.2 eV too high.", "Energies are from the Fermi level, and states are counted down to −12 eV, or −17 for Sc 3d and Zn 3d. A shell may have gaps between its marks, so its centre is a mean and needn't be a level. Weight in a distant band can pull a mark far out, and the centre too.", "Densities of states are of both spins, and are converged to about 5%, except beside narrow peaks and in dips. Those at the Fermi level are averaged over about 0.1 eV, so beside a steep edge they take in its tail.", "The d shell of Sc is wide enough to take in part of the neighbours' states, so its weight in the filled states and at the Fermi level can be too high.", "These states are calculated without spin–orbit coupling, which would split Au 5d."], "caution": "Some of these results are doubtful; see the notes after them.", "structure": {"cell": {"a": 4.815, "b": 4.851, "c": 7.542, "beta": 108.32}, "sites": [["Sc", "2e", 0.1003, 0.25, 0.296], ["Au", "2e", 0.6947, 0.25, 0.4822], ["Au", "2e", 0.8924, 0.25, 0.8962], ["Zn", "2e", 0.311, 0.25, 0.7014], ["Zn", "2e", 0.481, 0.25, 0.0754]], "relaxed_in": "r²SCAN", "starting_structure": "a calculated one from the Alexandria database"}, "values": {"filled_shells": {"Sc 3d": {"electrons_per_atom": 2.2, "centre_eV": -2.64, "lower_mark_eV": -6.6, "upper_mark_eV": -0.3}, "Au 5d": {"electrons_per_atom": 9.7, "centre_eV": -5.29, "lower_mark_eV": -6.7, "upper_mark_eV": -4.0}, "Zn 3d": {"electrons_per_atom": 10.0, "centre_eV": -7.76, "lower_mark_eV": -8.2, "upper_mark_eV": -7.0}}, "states_at_the_fermi_level_per_eV_per_atom": 0.31, "mean_states_per_eV_per_atom_in_ranges_from_the_fermi_level": {"−1.5 to 0 eV": 0.34, "−0.3 to 0 eV": 0.33, "0 to 0.3 eV": 0.29, "0 to 1.5 eV": 0.41}, "shares_at_the_fermi_level_percent": {"Sc 3d": 43, "Au 5d": 7, "Zn 3d": 1, "the rest": 50}, "states_at_the_fermi_level_per_eV_per_atom_of_its_element": {"Sc 3d": 0.67, "Au 5d": 0.054, "Zn 3d": 0.006}}, "ground_state": {"method": "r²SCAN", "program": "our DFT code", "energy_above_hull_meV_per_atom": 48, "magnetic_order": "none"}, "notes_on_the_results": {"notes": ["Within 1.5 eV of the Fermi level the density of states, per eV and atom and averaged over about 0.1 eV, is highest (0.60) at +0.80 eV. Within 1.5 eV of the Fermi level it is lowest (0.21) at +0.50 eV.", "The rest of the states lies in shells that aren't named, such as most elements' outer s, or in no orbital, as between the atoms. At the Fermi level it is so large that the named shells are a poor description. Most metals' empty p shells aren't projected on, so their neighbours' counts and shares take in part of that weight."]}, "run_times": {"this_property": ["Our DFT code, r²SCAN single point with density of states (10 atoms, 320 k-points, 1,890-point k-mesh for the density of states): 45 s on 16 vCPUs (AMD EPYC)."]}}